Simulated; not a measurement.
{"formula": "ScTi5Ga3", "space_group": "P6_3/mcm", "property": "plasma frequency and Fermi velocity", "method": {"name": "r²SCAN", "program": "The DFT code and BoltzTraP2 26.3.1", "known_error": "In our tests on 28 metals, its plasma frequencies missed the measured ones by 13% in the median and were mostly too high, most of all in the magnets Fe and FeSn, at 1.7 and 2.6 times the measured."}, "notes": ["BoltzTraP2 interpolated the bands from 119 irreducible k-points. The sums over the Fermi surface are at 300 K, without spin–orbit coupling. The plasma frequency is Drude's, unscreened. All electrons are taken to have one mean free path λ, which isn't calculated. Correlations that make electrons heavier are left out.", "These are the figures of the magnetic order that is given, and can change much with that order.", "The remaining notes are on the crystal's structure and ground state.", "r²SCAN can give a metal moments that are too large, or that the real one lacks, and can choose the wrong order."], "caution": "The crystal's structure or ground state is in some doubt; see the notes after the results.", "values": {"plasma_frequency_eV": 2.17, "rms_fermi_velocity_1e5_m_per_s": 2.03, "resistivity_times_mean_free_path_1e-16_ohm_m2": 23.0, "lowest_plasma_frequency_eV": 1.43, "highest_plasma_frequency_eV": 3.16, "resistivity_times_mean_free_path_along_best_axis_1e-16_ohm_m2": 11.7, "resistivity_times_mean_free_path_along_worst_axis_1e-16_ohm_m2": 44.3}, "structure": {"cell": {"a": 7.89, "c": 5.601}, "sites": [["Sc", "2b", 0, 0, 0], ["Ti", "4d", "1/3", "2/3", 0], ["Ti", "6g", 0.3447, 0, 0.25], ["Ga", "6g", 0.6703, 0, 0.25]], "relaxed_in": "r²SCAN", "starting_structure": "a calculated one from the Alexandria database"}, "ground_state": {"method": "r²SCAN", "program": "dft", "energy_above_hull_meV_per_atom": 46, "magnetic_order": "antiferromagnetic"}, "notes_on_the_results": {"notes": ["The plasma frequency is 1.43 eV in the ab plane and 3.16 along c, with a root mean square of 2.17. On their own k-mesh, these sums have 0.73 states per eV and atom at the Fermi level.", "The resistivity times λ is 44.3 × 10⁻¹⁶ Ω m² in the ab plane and 11.7 along c, with a harmonic mean of 23.0.", "The remaining notes are on the crystal's structure and ground state.", "In its magnetic order, a distortion shifts atoms by up to 0.02 Å, which is averaged out in the structure that is given."]}, "run_times": {"this_property": ["r²SCAN single point with band energies, 3 runs (18 atoms, 441 k-points, spin-polarised): from 1.7 min (bands at 47 k-points) to 2.3 min (bands at 320 k-points) on 16 vCPUs, summing to 5.9 min.", "BoltzTraP2, band interpolation and Boltzmann transport, 2 runs (18 atoms, 20 bands): 5 s (47 irreducible k-points) and 5 s (119 irreducible k-points) on 4 vCPUs (AMD EPYC).", "Together these used 95 vCPU-minutes."]}}